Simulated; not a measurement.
{"material": "amorphous SiO₂/largely crystalline HfO₂ with an oxide layer of 75% Y and 25% Li", "family": "dipole layers between amorphous silica and largely crystalline hafnia", "design": {"dopant": "Li", "codopant": "Y", "share": 75}, "added_cations_1e14_per_cm2": {"Li": 1.81, "Y": 5.44}, "method": "Learned potentials made this structure. NEP89 quenched the two films, and PET-MAD relaxed them, and then, with every mass set to 25 u, melted the middle of the stack at 5000 K, held it at 3200 K for 4.5 ps, cooled it to 1400 K in 9 ps and then to 100 K, and relaxed it. r²SCAN at 500 eV (PAW, Γ point, dipole correction) then relaxed it for up to 12 steps, towards 0.12 eV/Å. Atoms tagged 0 stayed where the potentials put them, and those tagged 2 moved as one body. The undoped stacks' and crystalline oxides' values were calculated beforehand in the DFT code, with the same PAW files. A threshold shift is the vacuum step of a blank, which is the same stack with a layer of HfO₂, less this stack's.", "check_against_measurements": "This method missed its check: for six elements, differences between mean shifts were 0.32 V off, where 0.25 was allowed and predicting no change gives 0.44. That supports a large change's direction, and not its size. The other quantities are unchecked. No measured shift was compared for Li. Measured with Y alone, in other stacks: −0.14 V for 0.1 nm of its oxide, and −0.22 V for 0.7 nm (Zheng et al., IEEE Transactions on Electron Devices, 2022).", "limits": "There is no silicon channel, gate metal or fixed charge, and the layer was put at the interface by hand. The potentials have no explicit long-range electrostatics. PET-MAD's energies favour large dipoles more than r²SCAN's do, so it probably exaggerates differences between layers. The slab's free faces can set its gap. The melt's height is fixed by an assumed volume for each oxide, which the added thickness mostly repeats.", "note": "This is one small glass. Its step scatters from glass to glass by 0.6 to 1.2 V, depending on the layer, so only the mean of many is a prediction. A state's shares are as the DFT code divides it among the atoms, and another division would give other shares.", "zero_of_the_shifts": "The blank only adds HfO₂ to HfO₂, which should shift nothing, yet its vacuum step lies 0.26 ± 0.05 V from that of the stack with no layer, for an unknown cause. So the zero of these shifts is unsure by about that much, and those from the blank were mostly more negative than the measured ones.", "threshold_shift_of_all_cells_V": {"mean": -0.529, "standard_error": 0.073, "cells": 128, "mean_from_the_stack_with_no_layer": -0.265}, "r2SCAN": {"vacuum_step_hafnia_less_silica_eV": -0.806, "slab_gap_eV": 4.498, "highest_filled_state_shares": {"O": 0.95, "Si": 0.0, "Hf": 0.05, "Y": 0.0, "Li": 0.0}, "lowest_empty_state_shares": {"O": 0.39, "Si": 0.0, "Hf": 0.58, "Y": 0.03, "Li": 0.0}, "threshold_shift_V": -0.883, "largest_force_left_eV_per_angstrom": 0.097, "dopants": {"Li": {"effective_coordination_number": 3.21, "oxygen_bond_angstrom": 1.924, "share_of_its_oxygens_on_Si": 0.33, "share_of_its_oxygens_on_Hf": 0.67}, "Y": {"effective_coordination_number": 4.92, "oxygen_bond_angstrom": 2.25, "share_of_its_oxygens_on_Si": 0.39, "share_of_its_oxygens_on_Hf": 0.61}}, "Si_O_Si_bridges": 44, "oxygens_on_one_Si": 8, "O_O_bonds": 0}, "structure_from_the_learned_potentials": {"cell_angstrom": [10.5, 10.5, 29.0], "elements": "O O O O O O O O O Si O O Si Si O Si Si Si O O O O O O O Si O O O O O Si O O O O O O O O O O Si Si Si O Si O O O Si O O O Si Si O O Si Si Si O Si O Si Si O O Si O Si Si O Hf O O O O O O O Hf Hf O O O Hf Hf O Hf O O O Hf Hf O Hf O O O Hf O O O O O O Hf O O O O Hf O O Hf O Hf Hf O O O O Hf O Hf O O O O O Hf O Hf Hf O Hf Hf O Hf O Hf O O Y Y O O Y Y O O O O Li O O O Y Y O Li", "tags": "100100010010101110101101110110001101111000110010000000101110111110110000222121121221112121122211111112121211212221111122122112111222221221222122111111111111111111", "positions_angstrom": [[1.579, 0.522, 10.774], [7.977, 2.748, 7.033], [0.426, 9.484, 7.616], [5.606, 8.946, 15.469], [2.584, 2.646, 5.906], [4.185, 0.449, 6.367], [9.515, 9.741, 5.429], [1.472, 5.818, 9.934], [2.039, 4.202, 7.932], [7.746, 1.691, 8.229], [1.541, 0.978, 13.618], [6.371, 1.012, 7.772], [2.582, 1.248, 9.691], [0.568, 9.525, 5.989], [3.933, 2.96, 13.068], [5.352, 5.2, 9.866], [1.306, 5.743, 11.532], [9.56, 9.828, 8.403], [4.475, 8.569, 10.646], [1.297, 8.131, 5.492], [8.54, 6.079, 10.296], [4.001, 0.537, 9.833], [8.597, 4.931, 5.792], [8.993, 7.784, 12.09], [7.626, 2.003, 9.864], [3.661, 3.669, 14.586], [0.085, 3.268, 6.404], [7.794, 5.374, 12.812], [5.835, 6.454, 10.786], [8.351, 9.051, 7.648], [9.152, 0.88, 8.233], [5.559, 10.349, 7.025], [3.779, 2.417, 15.655], [10.315, 5.405, 12.067], [2.138, 6.81, 7.668], [1.62, 7.186, 12.175], [9.691, 9.285, 9.922], [6.37, 10.333, 10.404], [2.426, 4.689, 11.993], [9.245, 4.48, 8.376], [2.243, 1.184, 8.058], [7.773, 6.522, 7.743], [8.836, 6.149, 11.887], [2.739, 7.899, 13.063], [9.147, 3.828, 6.867], [1.614, 5.299, 5.609], [3.497, 3.548, 11.605], [8.038, 7.598, 5.406], [1.598, 0.23, 5.656], [6.657, 4.666, 9.003], [1.607, 3.85, 6.414], [4.051, 5.562, 8.926], [10.165, 6.702, 6.772], [6.602, 9.758, 5.885], [7.267, 0.98, 11.1], [1.216, 6.734, 6.332], [2.794, 9.46, 12.636], [6.332, 8.528, 12.619], [5.002, 9.8, 9.776], [2.69, 1.112, 6.489], [5.334, 7.693, 11.716], [2.63, 7.687, 14.65], [9.412, 9.241, 11.516], [4.193, 7.15, 12.795], [1.556, 0.009, 12.349], [8.066, 5.465, 8.923], [4.902, 4.077, 10.963], [8.404, 10.5, 11.816], [8.619, 6.443, 6.37], [5.19, 9.317, 8.257], [2.451, 5.576, 8.68], [8.099, 9.102, 6.036], [5.56, 3.953, 21.776], [4.09, 7.453, 23.164], [2.794, 2.206, 23.539], [1.741, 7.516, 17.877], [5.237, 9.203, 23.589], [6.836, 5.605, 19.947], [9.41, 2.233, 19.866], [8.089, 3.954, 21.586], [4.175, 2.255, 19.256], [6.676, 5.703, 22.067], [1.426, 2.206, 22.064], [1.244, 4.01, 18.074], [9.251, 5.483, 19.299], [1.683, 9.217, 19.872], [1.427, 9.205, 22.062], [0.38, 5.958, 18.235], [10.488, 2.203, 23.59], [3.202, 0.488, 19.402], [4.153, 5.739, 19.752], [2.795, 9.208, 23.536], [2.794, 5.709, 23.538], [4.09, 0.453, 23.166], [8.071, 3.778, 19.359], [4.087, 4.19, 17.68], [2.913, 3.972, 19.387], [6.578, 3.872, 17.898], [0.058, 5.93, 16.307], [2.216, 4.312, 14.734], [8.297, 1.765, 16.13], [2.84, 7.455, 21.579], [4.225, 0.462, 17.42], [5.235, 5.702, 23.589], [1.714, 2.234, 19.941], [8.044, 5.706, 23.543], [6.866, 2.201, 20.007], [5.139, 2.34, 17.285], [0.31, 3.956, 21.777], [9.617, 0.265, 18.215], [0.311, 7.455, 21.776], [10.488, 9.205, 23.589], [9.341, 7.454, 23.169], [6.948, 0.864, 17.727], [9.08, 3.135, 17.586], [5.51, 5.595, 18.305], [0.399, 1.964, 16.222], [0.575, 9.312, 18.028], [4.089, 3.952, 23.167], [8.09, 0.455, 21.585], [9.753, 7.866, 18.552], [8.046, 2.207, 23.544], [8.092, 7.454, 21.585], [0.287, 2.154, 18.359], [1.668, 5.79, 19.907], [6.677, 2.205, 22.069], [1.725, 0.591, 18.02], [8.684, 3.202, 14.746], [6.878, 7.18, 17.883], [2.84, 0.455, 21.58], [5.562, 0.455, 21.777], [9.343, 0.453, 23.168], [0.311, 0.455, 21.773], [1.425, 5.706, 22.063], [3.081, 7.501, 19.414], [5.237, 2.204, 23.594], [6.678, 9.204, 22.066], [8.05, 0.641, 19.479], [5.564, 7.454, 21.776], [9.34, 3.954, 23.171], [8.046, 9.207, 23.542], [8.08, 7.279, 19.443], [2.837, 3.955, 21.583], [10.487, 5.705, 23.592], [6.644, 10.211, 13.986], [0.187, 4.016, 15.389], [4.369, 7.141, 17.454], [6.674, 1.689, 12.427], [4.597, 7.022, 15.231], [6.81, 3.6, 13.688], [4.25, 9.184, 19.406], [8.453, 0.103, 15.05], [6.402, 2.067, 15.479], [0.181, 9.624, 12.461], [10.181, 10.044, 14.607], [2.794, 2.703, 10.401], [0.842, 9.446, 16.068], [7.237, 9.226, 19.756], [5.717, 9.244, 17.673], [2.186, 0.754, 15.75], [4.954, 4.714, 14.728], [1.216, 7.49, 15.838]]}, "structure_after_r2SCAN": {"cell_angstrom": [10.5, 10.5, 29.0], "elements": "O O O O O O O O O Si O O Si Si O Si Si Si O O O O O O O Si O O O O O Si O O O O O O O O O O Si Si Si O Si O O O Si O O O Si Si O O Si Si Si O Si O Si Si O O Si O Si Si O Hf O O O O O O O Hf Hf O O O Hf Hf O Hf O O O Hf Hf O Hf O O O Hf O O O O O O Hf O O O O Hf O O Hf O Hf Hf O O O O Hf O Hf O O O O O Hf O Hf Hf O Hf Hf O Hf O Hf O O Y Y O O Y Y O O O O Li O O O Y Y O Li", "tags": "100100010010101110101101110110001101111000110010000000101110111110110000222121121221112121122211111112121211212221111122122112111222221221222122111111111111111111", "positions_angstrom": [[1.614, 0.482, 10.644], [7.977, 2.748, 7.033], [0.426, 9.484, 7.616], [5.526, 8.968, 15.248], [2.584, 2.646, 5.906], [4.185, 0.449, 6.367], [9.515, 9.741, 5.429], [1.404, 5.795, 9.878], [2.039, 4.202, 7.932], [7.746, 1.691, 8.229], [1.556, 1.153, 13.37], [6.371, 1.012, 7.772], [2.628, 1.28, 9.652], [0.568, 9.525, 5.989], [3.927, 2.962, 12.957], [5.361, 5.223, 9.839], [1.294, 5.782, 11.479], [9.56, 9.828, 8.403], [4.446, 8.654, 10.618], [1.297, 8.131, 5.492], [8.575, 6.087, 10.279], [4.095, 0.655, 9.812], [8.597, 4.931, 5.792], [9.02, 7.806, 12.078], [7.635, 2.044, 9.84], [3.634, 3.7, 14.451], [0.085, 3.268, 6.404], [7.757, 5.427, 12.752], [5.848, 6.52, 10.675], [8.351, 9.051, 7.648], [9.152, 0.88, 8.233], [5.559, 10.349, 7.025], [3.743, 2.414, 15.46], [10.329, 5.435, 12.091], [2.138, 6.81, 7.668], [1.618, 7.27, 12.006], [9.704, 9.258, 9.902], [6.456, 10.301, 10.301], [2.465, 4.773, 11.911], [9.245, 4.48, 8.376], [2.243, 1.184, 8.058], [7.773, 6.522, 7.743], [8.84, 6.179, 11.873], [2.737, 7.935, 12.934], [9.147, 3.828, 6.867], [1.614, 5.299, 5.609], [3.493, 3.594, 11.531], [8.038, 7.598, 5.406], [1.598, 0.23, 5.656], [6.657, 4.666, 9.003], [1.607, 3.85, 6.414], [4.051, 5.562, 8.926], [10.165, 6.702, 6.772], [6.602, 9.758, 5.885], [7.283, 0.976, 11.032], [1.216, 6.734, 6.332], [2.799, 9.522, 12.601], [6.371, 8.529, 12.506], [5.024, 9.859, 9.751], [2.69, 1.112, 6.489], [5.341, 7.736, 11.619], [2.631, 7.655, 14.5], [9.418, 9.256, 11.488], [4.184, 7.173, 12.654], [1.569, 0.056, 12.229], [8.066, 5.465, 8.923], [4.928, 4.11, 10.942], [8.431, 10.535, 11.761], [8.619, 6.443, 6.37], [5.19, 9.317, 8.257], [2.451, 5.576, 8.68], [8.099, 9.102, 6.036], [5.516, 3.959, 21.395], [4.046, 7.459, 22.782], [2.75, 2.212, 23.157], [1.67, 7.516, 17.503], [5.192, 9.209, 23.208], [6.797, 5.607, 19.579], [9.374, 2.239, 19.5], [8.045, 3.96, 21.205], [4.128, 2.26, 18.94], [6.632, 5.709, 21.686], [1.382, 2.212, 21.682], [1.194, 4.017, 17.703], [9.205, 5.501, 18.934], [1.615, 9.225, 19.492], [1.383, 9.211, 21.68], [0.323, 5.968, 17.853], [10.444, 2.209, 23.209], [3.142, 0.483, 19.057], [4.108, 5.731, 19.435], [2.751, 9.214, 23.155], [2.749, 5.715, 23.156], [4.046, 0.459, 22.785], [8.044, 3.793, 18.995], [4.049, 4.199, 17.364], [2.855, 3.988, 19.026], [6.548, 3.879, 17.55], [-0.036, 5.927, 15.939], [2.201, 4.356, 14.565], [8.293, 1.746, 15.848], [2.796, 7.461, 21.198], [4.183, 0.444, 17.135], [5.191, 5.708, 23.208], [1.67, 2.24, 19.571], [8.0, 5.712, 23.162], [6.829, 2.209, 19.625], [5.127, 2.32, 17.029], [0.266, 3.962, 21.396], [9.554, 0.284, 17.825], [0.267, 7.461, 21.395], [10.444, 9.211, 23.208], [9.297, 7.46, 22.788], [6.896, 0.866, 17.406], [9.053, 3.17, 17.232], [5.461, 5.587, 17.995], [0.329, 1.944, 15.882], [0.513, 9.313, 17.661], [4.045, 3.958, 22.786], [8.046, 0.461, 21.203], [9.683, 7.875, 18.154], [8.002, 2.212, 23.163], [8.047, 7.46, 21.204], [0.255, 2.163, 18.007], [1.617, 5.799, 19.524], [6.633, 2.211, 21.688], [1.666, 0.592, 17.672], [8.646, 3.131, 14.419], [6.829, 7.152, 17.503], [2.796, 0.461, 21.199], [5.518, 0.461, 21.396], [9.298, 0.459, 22.786], [0.267, 0.461, 21.392], [1.381, 5.712, 21.682], [3.028, 7.495, 19.042], [5.192, 2.21, 23.212], [6.634, 9.21, 21.685], [8.019, 0.649, 19.121], [5.52, 7.46, 21.395], [9.296, 3.96, 22.789], [8.001, 9.213, 23.161], [8.036, 7.277, 19.057], [2.793, 3.961, 21.201], [10.443, 5.711, 23.21], [6.579, 10.255, 13.847], [0.122, 4.006, 15.045], [4.298, 7.176, 17.227], [6.589, 1.658, 12.304], [4.608, 7.018, 15.034], [6.739, 3.594, 13.495], [4.188, 9.188, 19.123], [8.423, 0.063, 14.826], [6.375, 2.025, 15.191], [0.202, 9.669, 12.394], [10.126, 10.051, 14.368], [2.774, 2.746, 10.349], [0.819, 9.456, 15.719], [7.195, 9.225, 19.372], [5.665, 9.246, 17.426], [2.166, 0.757, 15.468], [4.938, 4.723, 14.578], [1.123, 7.481, 15.513]]}, "run_times": ["melt and quench of 2 cells with the learned potential PET-MAD, 64 runs (162 atoms): 1,920 to 5,790 s each on 4 vCPUs (AMD EPYC, Intel Xeon).", "r²SCAN relaxation, 128 runs (162 atoms): 92 to 1,271 s each on 16 vCPUs (AMD EPYC, Intel Xeon).", "HSE06 single point, 4 runs (162 atoms): 438 to 804 s each on 16 vCPUs (AMD EPYC, Intel Xeon)."]}